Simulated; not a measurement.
{"formula": "CuSc5Se8", "space_group": "F-43m", "property": "core-level shift in X-ray photoemission", "of": {"line": "Sc 2p", "reference": "scandium, in space group 194"}, "method": {"name": "r²SCAN without spin–orbit coupling, with a core electron taken out of one atom in a supercell of 56 atoms, and the valence electrons relaxed (ΔSCF). Our own script subtracts the reference crystal's result", "program": "VASP 6.6.1, with our DFT code and pydefect 0.10.1 for a charged supercell's images", "known_error": "In our tests on 31 lines of mostly covalent crystals with a gap and no oxygen or halogen, it missed the measured shifts by 0.3 eV on average, usually too high, and by about 0.9 in diamond, AlN and ZnS, while in ionic oxides most shifts were about 1 eV too high."}, "notes": ["The hole leaves the supercell charged. The screening part includes a correction of +0.23 eV for its periodic images, with the electrons' permittivity of 8.1 that our DFT code gives in r²SCAN.", "Counted from the valence band's top, as the known error's measurements of such crystals are too, a shift tells as much of that top as of the atom's charge. Counted from the Fermi level, as most spectra are, the line would lie higher by up to that top's real distance from the conduction band. The top is r²SCAN's, whose error differs between kinds of state, so a small shift between two crystals with unlike tops may be the functional's.", "The sites of Sc are numbered as the structure lists them, and a value without a site is the mean over its atoms.", "A positive shift is a higher binding energy than the reference's. The initial-state part is from the level's depth in the ground state, and the screening part is positive where the hole is screened less well than in the reference. Satellites, vibrations and surfaces are left out.", "The level's depth is from the crystal's own cell, and the screening part from two runs of the supercell with the same settings, with the hole and without. There the hole's atom is a species of its own, and the others may have softer PAW files.", "The reference was calculated at its measured structure.", "The remaining notes are on the crystal's structure and ground state.", "r²SCAN puts Cu's and Ag's filled d levels too high, so such a compound's gap is typically 0.6 to 1.1 eV too narrow, and can close."], "values": {"binding_energy_from_the_valence_band_top_eV": 399.71, "binding_energy_shift_eV": 1.41, "initial_state_part_eV": 0.47, "screening_part_eV": 0.94, "binding_energy_from_the_valence_band_top_by_site_eV": {"Sc1": 399.91, "Sc2": 399.65}, "binding_energy_shift_by_site_eV": {"Sc1": 1.61, "Sc2": 1.35}, "initial_state_part_by_site_eV": {"Sc1": 0.74, "Sc2": 0.4}, "screening_part_by_site_eV": {"Sc1": 0.87, "Sc2": 0.96}, "counted_from": "the valence band's top", "reference_counted_from": "the Fermi level"}, "structure": {"cell": {"a": 11.087}, "sites": [["Cu", "4a", 0, 0, 0], ["Sc", "4c", 0.25, 0.25, 0.25], ["Sc", "16e", 0.6307, 0.6307, 0.6307], ["Se", "16e", 0.3832, 0.3832, 0.3832], ["Se", "16e", 0.8719, 0.8719, 0.8719]], "relaxed_in": "r²SCAN", "starting_structure": "a calculated one from the Alexandria database"}, "ground_state": {"method": "r²SCAN", "program": "our DFT code", "energy_above_hull_meV_per_atom": 49, "magnetic_order": "none"}, "run_times": {"this_property": ["Our DFT code, r²SCAN DFPT permittivity and Born charges with their ground state (14 atoms, 5×5×5 k-mesh, further k-points of its own for the field's response): 21 s on 16 vCPUs (Intel Xeon).", "pydefect, image-charge correction: 2 s on 4 vCPUs (AMD EPYC).", "Its runs, timed or not, include those on its reference."]}}